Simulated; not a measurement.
{"material": "amorphous SiO₂/largely crystalline HfO₂ with an oxide layer of 50% Sn and 50% W, at 10.9×10¹⁴ cations/cm²", "family": "thinner and thicker dipole layers between amorphous silica and largely crystalline hafnia", "design": {"dopant": "W", "codopant": "Sn", "share": 50, "cations": 12}, "added_cations_1e14_per_cm2": {"Sn": 5.44, "W": 5.44}, "method": "Learned potentials made this structure. NEP89 quenched the two films, and PET-MAD relaxed them, and then, with every mass set to 25 u, melted the middle of the stack at 5000 K, held it at 3200 K for 4.5 ps, cooled it to 1400 K in 9 ps and then to 100 K, and relaxed it. r²SCAN at 500 eV (PAW, Γ point, dipole correction) then relaxed it for up to 12 steps, towards 0.12 eV/Å. Atoms tagged 0 stayed where the potentials put them, and those tagged 2 moved as one body. The undoped stacks' and crystalline oxides' values were calculated beforehand in the DFT code, with the same PAW files. A threshold shift is the vacuum step of a blank, which is the same stack with a layer of HfO₂, less this stack's. The blank's layer has as many cations as this one. What HSE06 adds to the blank is taken from a blank with eight. No cell was tested for whether bonds still join the silica to the hafnia.", "check_against_measurements": "At this dose the method failed its check. With La, Al and Y, mean shifts from the blank were 0.37 V off, where predicting no shift gives 0.29, though the three came out in the measured order. From the stack with no layer, which wasn't the check's zero, they were 0.20 V off. The measured values were interpolated or scaled from other doses, and the other elements and quantities are unchecked at this one. No measured shift was compared for Sn. No measured shift was compared for W.", "limits": "There is no silicon channel, gate metal or fixed charge, and the layer was put at the interface by hand. The potentials have no explicit long-range electrostatics. PET-MAD's energies favour large dipoles more than r²SCAN's do, so it probably exaggerates differences between layers. The slab's free faces can set its gap. The melt's height is fixed by an assumed volume for each oxide, which the added thickness mostly repeats.", "note": "This is one small glass. Its step scatters from glass to glass by 0.6 to 1.2 V, depending on the layer, so only the mean of many is a prediction. A state's shares are as the DFT code divides it among the atoms, and another division would give other shares.", "zero_of_the_shifts": "The blank only adds HfO₂ to HfO₂, which should shift nothing, yet its vacuum step lies 0.41 ± 0.05 V from that of the stack with no layer, for an unknown cause. So the zero of these shifts is unsure by about that much, and those from the blank were mostly more negative than the measured ones.", "threshold_shift_of_all_cells_V": {"mean": -0.424, "standard_error": 0.084, "cells": 115, "mean_from_the_stack_with_no_layer": -0.031}, "r2SCAN": {"vacuum_step_hafnia_less_silica_eV": -0.603, "slab_gap_eV": 2.118, "highest_filled_state_shares": {"Si": 0.0, "O": 0.92, "Hf": 0.06, "W": 0.02, "Sn": 0.0}, "lowest_empty_state_shares": {"Si": 0.01, "O": 0.49, "Hf": 0.01, "W": 0.19, "Sn": 0.29}, "threshold_shift_V": -1.055, "largest_force_left_eV_per_angstrom": 0.1, "dopants": {"Sn": {"effective_coordination_number": 5.04, "oxygen_bond_angstrom": 2.026, "share_of_its_oxygens_on_Si": 0.2, "share_of_its_oxygens_on_Hf": 0.32}, "W": {"effective_coordination_number": 4.43, "oxygen_bond_angstrom": 1.837, "share_of_its_oxygens_on_Si": 0.12, "share_of_its_oxygens_on_Hf": 0.31}}, "Si_O_Si_bridges": 44, "oxygens_on_one_Si": 8, "O_O_bonds": 0}, "structure_from_the_learned_potentials": {"cell_angstrom": [10.5, 10.5, 32.0], "elements": "Si O Si Si Si O O O O Si O O Si O O O O O Si O O Si O O Si Si O Si O Si O O O O Si O O Si O Si O O O Si Si O Si Si Si O Si O O O Si O O O O O O O O Si O O O O O Si O O Hf O Hf O O O O O O Hf O O O Hf Hf O Hf O O Hf Hf Hf O O Hf O Hf O O Hf Hf Hf O Hf O O O Hf O O Hf Hf Hf O O O O O O Hf O O Hf O O O O O O O O O O Hf O O Hf Hf O O O O O O O O W Sn O O O W W O O O O O O Sn O O W O W O O O O O O O O O Sn Sn O O O O Sn O Sn W", "tags": "000010011100010000011100110110011101101110000110110000111001101111001000221212122212212122222111211121122122221122122121122111222221111112111111111111111111111111111111111111111111111111", "positions_angstrom": [[8.664, 9.329, 6.398], [10.185, 8.838, 6.337], [7.684, 6.596, 6.251], [7.259, 2.282, 8.677], [7.848, 8.789, 11.761], [2.057, 10.131, 6.319], [5.978, 1.662, 7.883], [2.407, 5.479, 11.13], [4.216, 7.08, 12.254], [2.733, 2.328, 9.294], [9.453, 3.037, 5.404], [3.985, 9.291, 7.794], [4.941, 5.082, 6.424], [10.32, 0.799, 10.939], [10.035, 4.465, 7.653], [1.264, 8.725, 8.382], [8.048, 9.364, 7.918], [1.68, 3.224, 8.45], [7.469, 8.053, 8.717], [4.025, 9.567, 13.015], [3.24, 7.62, 9.576], [1.369, 0.563, 11.392], [6.226, 5.941, 5.908], [8.746, 0.332, 5.787], [5.196, 4.324, 9.343], [3.886, 5.6, 11.744], [8.416, 2.32, 7.561], [8.796, 1.197, 11.323], [4.092, 3.159, 9.518], [5.539, 1.998, 6.337], [4.389, 0.881, 6.067], [0.085, 5.898, 12.503], [1.181, 8.1, 13.281], [7.931, 1.644, 10.017], [3.386, 0.126, 7.108], [2.195, 1.835, 10.752], [0.252, 4.862, 10.037], [2.026, 5.938, 6.271], [2.033, 6.619, 17.096], [4.862, 8.588, 12.067], [6.69, 3.72, 9.206], [6.88, 1.986, 5.414], [7.811, 8.13, 5.649], [4.512, 8.522, 9.095], [0.859, 4.606, 8.567], [8.902, 2.324, 12.523], [9.42, 2.939, 13.938], [1.22, 8.806, 6.761], [0.858, 5.91, 11.088], [5.054, 5.191, 10.711], [9.922, 4.499, 6.024], [8.8, 5.603, 5.629], [1.813, 5.718, 7.872], [5.887, 7.891, 8.576], [10.272, 7.339, 13.255], [0.6, 3.206, 13.798], [6.433, 8.424, 12.447], [4.932, 5.23, 8.027], [3.539, 5.602, 5.806], [1.942, 9.711, 10.699], [1.544, 0.485, 13.003], [0.9, 5.006, 5.508], [4.887, 9.208, 10.536], [1.807, 8.371, 9.817], [7.913, 8.192, 10.248], [9.078, 8.112, 12.526], [4.967, 3.49, 6.113], [1.839, 7.519, 6.018], [6.18, 1.519, 15.979], [8.409, 1.913, 5.99], [7.998, 6.759, 7.865], [3.024, 1.074, 8.352], [6.272, 5.265, 25.07], [7.384, 3.516, 24.78], [4.719, 0.329, 22.535], [10.105, 0.013, 24.582], [1.053, 7.052, 20.942], [7.714, 1.766, 26.594], [6.796, 8.635, 19.268], [4.906, 1.763, 26.546], [10.104, 3.508, 24.578], [3.608, 0.013, 26.169], [7.846, 5.452, 19.224], [2.136, 0.012, 24.777], [7.386, 0.018, 24.78], [4.747, 9.224, 19.401], [1.02, 1.762, 25.059], [1.342, 3.973, 17.488], [1.022, 8.763, 25.062], [2.464, 8.764, 26.592], [2.463, 1.765, 26.585], [8.86, 3.513, 26.167], [1.022, 5.262, 25.06], [9.657, 3.415, 22.501], [5.97, 5.168, 23.007], [2.612, 8.893, 18.936], [6.273, 8.767, 25.068], [3.27, 2.262, 14.762], [9.996, 7.048, 22.38], [7.797, 3.057, 20.984], [4.856, 0.016, 24.586], [4.859, 6.917, 22.495], [7.106, 5.115, 20.992], [8.859, 0.015, 26.169], [7.716, 5.264, 26.596], [1.882, 8.891, 20.902], [10.158, 1.764, 26.538], [4.906, 5.264, 26.545], [2.134, 7.013, 24.778], [6.27, 1.766, 25.069], [3.155, 5.333, 19.168], [1.278, 8.826, 15.813], [3.608, 7.012, 26.17], [3.606, 3.513, 26.169], [9.773, 0.142, 22.529], [10.103, 7.012, 24.578], [4.906, 8.762, 26.542], [3.434, 5.498, 22.442], [2.463, 5.263, 26.591], [9.478, 5.518, 16.721], [5.86, 10.263, 20.86], [8.862, 7.013, 26.17], [7.716, 8.769, 26.596], [3.839, 8.042, 21.115], [1.921, 1.626, 21.277], [6.41, 7.013, 21.243], [4.855, 7.013, 24.585], [10.158, 5.261, 26.535], [4.855, 3.513, 24.586], [2.135, 3.515, 24.774], [10.158, 8.758, 26.538], [8.921, 7.626, 20.665], [0.901, 8.708, 22.874], [5.851, 8.846, 22.958], [3.218, 10.481, 21.089], [8.209, 7.303, 18.745], [0.699, 5.17, 22.784], [7.384, 7.016, 24.785], [7.347, 8.824, 21.392], [4.528, 3.583, 22.31], [7.253, 6.865, 16.875], [6.032, 1.782, 22.909], [8.739, 5.278, 22.295], [8.768, 1.773, 23.028], [5.313, 4.478, 20.708], [3.42, 1.817, 22.785], [3.904, 7.782, 15.187], [3.658, 4.419, 12.929], [3.144, 4.88, 17.468], [0.216, 7.164, 16.444], [3.289, 10.323, 15.866], [6.539, 6.264, 14.678], [7.209, 4.119, 16.457], [8.008, 5.467, 15.637], [2.42, 3.593, 14.054], [8.714, 4.411, 14.228], [2.732, 3.464, 21.114], [2.402, 4.743, 15.328], [9.053, 2.038, 15.228], [6.339, 8.977, 15.378], [1.621, 1.899, 19.093], [1.953, 5.275, 21.071], [3.836, 3.162, 17.352], [0.008, 2.693, 20.789], [5.611, 7.519, 15.834], [8.219, 0.249, 21.022], [6.91, 1.564, 20.456], [0.465, 4.826, 19.706], [8.027, 10.389, 11.865], [9.81, 8.052, 17.885], [0.787, 1.715, 22.958], [8.774, 8.815, 22.833], [0.737, 7.399, 10.507], [5.217, 2.08, 20.628], [0.594, 10.452, 20.935], [4.545, 5.693, 16.748], [2.895, 8.558, 16.999], [7.814, 2.205, 16.813], [7.138, 1.557, 18.684], [9.65, 6.987, 14.739], [4.823, 8.143, 17.579], [9.404, 2.642, 18.0], [4.362, 1.343, 16.677], [4.539, 0.316, 18.332], [2.37, 9.496, 14.087], [0.403, 3.189, 18.867]]}, "structure_after_r2SCAN": {"cell_angstrom": [10.5, 10.5, 32.0], "elements": "Si O Si Si Si O O O O Si O O Si O O O O O Si O O Si O O Si Si O Si O Si O O O O Si O O Si O Si O O O Si Si O Si Si Si O Si O O O Si O O O O O O O O Si O O O O O Si O O Hf O Hf O O O O O O Hf O O O Hf Hf O Hf O O Hf Hf Hf O O Hf O Hf O O Hf Hf Hf O Hf O O O Hf O O Hf Hf Hf O O O O O O Hf O O Hf O O O O O O O O O O Hf O O Hf Hf O O O O O O O O W Sn O O O W W O O O O O O Sn O O W O W O O O O O O O O O Sn Sn O O O O Sn O Sn W", "tags": "000010011100010000011100110110011101101110000110110000111001101111001000221212122212212122222111211121122122221122122121122111222221111112111111111111111111111111111111111111111111111111", "positions_angstrom": [[8.664, 9.329, 6.398], [10.185, 8.838, 6.337], [7.684, 6.596, 6.251], [7.259, 2.282, 8.677], [7.905, 8.783, 11.748], [2.057, 10.131, 6.319], [5.978, 1.662, 7.883], [2.453, 5.487, 11.13], [4.255, 7.103, 12.233], [2.749, 2.34, 9.284], [9.453, 3.037, 5.404], [3.985, 9.291, 7.794], [4.941, 5.082, 6.424], [10.36, 0.769, 10.884], [10.035, 4.465, 7.653], [1.264, 8.725, 8.382], [8.048, 9.364, 7.918], [1.68, 3.224, 8.45], [7.469, 8.053, 8.717], [4.098, 9.611, 12.97], [3.25, 7.614, 9.57], [1.404, 0.573, 11.364], [6.226, 5.941, 5.908], [8.746, 0.332, 5.787], [5.214, 4.331, 9.334], [3.947, 5.624, 11.71], [8.416, 2.32, 7.561], [8.845, 1.188, 11.287], [4.104, 3.173, 9.516], [5.539, 1.998, 6.337], [4.389, 0.881, 6.067], [0.164, 5.925, 12.506], [1.276, 8.155, 13.214], [7.948, 1.639, 10.003], [3.386, 0.126, 7.108], [2.222, 1.856, 10.746], [0.28, 4.867, 10.044], [2.026, 5.938, 6.271], [2.314, 6.618, 16.975], [4.915, 8.604, 12.04], [6.704, 3.722, 9.196], [6.88, 1.986, 5.414], [7.811, 8.13, 5.649], [4.512, 8.522, 9.095], [0.859, 4.606, 8.567], [9.002, 2.327, 12.459], [9.589, 2.917, 13.858], [1.22, 8.806, 6.761], [0.906, 5.916, 11.084], [5.106, 5.247, 10.662], [9.922, 4.499, 6.024], [8.8, 5.603, 5.629], [1.813, 5.718, 7.872], [5.887, 7.891, 8.576], [10.371, 7.385, 13.223], [0.76, 3.181, 13.672], [6.481, 8.418, 12.412], [4.932, 5.23, 8.027], [3.539, 5.602, 5.806], [1.991, 9.721, 10.683], [1.594, 0.517, 12.974], [0.9, 5.006, 5.508], [4.908, 9.225, 10.514], [1.826, 8.381, 9.812], [7.949, 8.179, 10.236], [9.14, 8.117, 12.512], [4.967, 3.49, 6.113], [1.839, 7.519, 6.018], [6.444, 1.524, 15.88], [8.409, 1.913, 5.99], [7.998, 6.759, 7.865], [3.024, 1.074, 8.352], [6.669, 5.273, 24.921], [7.78, 3.524, 24.631], [5.069, 0.328, 22.402], [10.502, 0.021, 24.433], [1.392, 7.056, 20.784], [8.111, 1.774, 26.445], [7.128, 8.669, 19.13], [5.302, 1.771, 26.397], [10.501, 3.516, 24.429], [4.004, 0.021, 26.02], [8.198, 5.451, 19.094], [2.532, 0.02, 24.628], [7.782, 0.026, 24.631], [5.082, 9.211, 19.284], [1.417, 1.77, 24.91], [1.638, 4.013, 17.383], [1.419, 8.771, 24.912], [2.86, 8.772, 26.442], [2.859, 1.773, 26.436], [9.256, 3.521, 26.018], [1.418, 5.27, 24.911], [10.033, 3.434, 22.386], [6.339, 5.186, 22.852], [2.929, 8.887, 18.805], [6.669, 8.775, 24.919], [3.44, 2.239, 14.656], [10.349, 7.054, 22.244], [8.115, 3.062, 20.851], [5.253, 0.024, 24.437], [5.233, 6.929, 22.348], [7.472, 5.118, 20.867], [9.256, 0.023, 26.02], [8.113, 5.272, 26.447], [2.223, 8.896, 20.781], [10.554, 1.772, 26.389], [5.303, 5.272, 26.395], [2.531, 7.021, 24.629], [6.666, 1.774, 24.92], [3.5, 5.36, 19.031], [1.518, 8.825, 15.752], [4.005, 7.02, 26.021], [4.002, 3.521, 26.02], [10.132, 0.171, 22.396], [10.499, 7.02, 24.429], [5.302, 8.77, 26.392], [3.793, 5.515, 22.284], [2.86, 5.271, 26.441], [9.776, 5.49, 16.638], [6.192, 10.26, 20.726], [9.258, 7.021, 26.02], [8.113, 8.777, 26.446], [4.19, 8.055, 20.982], [2.291, 1.632, 21.122], [6.756, 7.025, 21.067], [5.251, 7.021, 24.436], [10.554, 5.269, 26.386], [5.251, 3.521, 24.437], [2.532, 3.523, 24.624], [10.554, 8.766, 26.388], [9.267, 7.626, 20.535], [1.299, 8.706, 22.725], [6.232, 8.842, 22.812], [3.564, 10.476, 20.954], [8.512, 7.316, 18.65], [1.071, 5.179, 22.641], [7.781, 7.024, 24.636], [7.708, 8.842, 21.273], [4.868, 3.612, 22.172], [7.505, 6.828, 16.803], [6.418, 1.752, 22.717], [9.106, 5.294, 22.171], [9.139, 1.801, 22.903], [5.679, 4.467, 20.576], [3.791, 1.829, 22.631], [4.162, 7.784, 15.092], [3.812, 4.398, 12.84], [3.419, 4.866, 17.349], [0.483, 7.146, 16.372], [3.509, 10.335, 15.789], [6.811, 6.218, 14.598], [7.49, 4.086, 16.458], [8.254, 5.444, 15.621], [2.575, 3.558, 13.95], [8.916, 4.382, 14.19], [3.07, 3.484, 20.981], [2.569, 4.72, 15.211], [9.286, 1.975, 15.131], [6.638, 8.92, 15.242], [1.952, 1.91, 18.936], [2.296, 5.292, 20.93], [4.103, 3.147, 17.228], [0.336, 2.672, 20.642], [5.868, 7.482, 15.705], [8.55, 0.26, 20.929], [7.218, 1.568, 20.364], [0.786, 4.82, 19.603], [8.079, 10.383, 11.838], [10.084, 8.098, 17.764], [1.156, 1.736, 22.8], [9.154, 8.818, 22.695], [0.767, 7.4, 10.497], [5.522, 2.075, 20.461], [0.949, 10.461, 20.802], [4.795, 5.664, 16.556], [3.196, 8.541, 16.883], [8.09, 2.163, 16.738], [7.474, 1.512, 18.584], [9.82, 7.038, 14.724], [5.128, 8.112, 17.461], [9.731, 2.623, 17.856], [4.626, 1.33, 16.573], [4.841, 0.3, 18.206], [2.463, 9.556, 14.046], [0.705, 3.178, 18.766]]}, "run_times": ["melt and quench of 2 cells with the learned potential PET-MAD, 64 runs (186 atoms): 2,515 to 9,291 s each on 4 vCPUs (AMD EPYC, Intel Xeon).", "r²SCAN relaxation, 127 runs (186 atoms): 167 to 864 s each on 16 vCPUs (AMD EPYC, Intel Xeon).", "HSE06 single point, 4 runs (186 atoms): 613 to 890 s each on 16 vCPUs (AMD EPYC)."]}